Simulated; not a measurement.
{"step": "Si2H6* → SiH3SiH2* + H*", "covered_by": "(EtCp)*, 3 in the cell, or 1.9 a nm²", "abbreviations": {"EtCp": "ethylcyclopentadienyl, C7H9"}, "face": "NiSi(111)", "about": "Part of a network of reactions for the thermal atomic layer deposition of NiSi on itself. The slab was cut from the crystal at rev-vdW-DF2's lattice (a = 5.156, b = 3.364, c = 5.600 Å), and is 8.2 Å thick, with its lowest 57% of atoms held and Ni and Si outermost. In rev-vdW-DF2 it had the lowest surface energy, by only 1 to 3%, of 39 endings of 9 low-index faces that aren't polar, each in its smallest cell, at chemical potentials midway between those of the film's equilibria with its two neighbouring solids. In rev-vdW-DF2's tests of this slab with Cl, CO and an adatom, a finer k-mesh than the energies' moved an energy of adsorption by up to 0.01 eV (0.8%), a wider cell (where the site was the same) by 0.009 eV (0.7%), and more held layers by 0.03 eV (2.3%), where the percentages are of those energies' mean size.", "method": "Plane-wave PAW DFT in our DFT code. rev-vdW-DF2 made the structures and vibrations, from starts that learned potentials proposed, and r²SCAN+rVV10, optB88-vdW and RPBE are single points on those structures. optB88-vdW is close kin to rev-vdW-DF2, so their agreement shows little. RPBE has no dispersion, so it binds large fragments too weakly, to the slab and to each other. A star marks what is adsorbed. Energies are electronic, with no zero-point energy unless they say so. PET-MAD ran with D3 dispersion. The slab is Ni56Si64, with its lowest 68 atoms held, in a cell of 1.54 nm² by 27.5 Å, with a dipole correction. Its k-mesh is 2×2 shifted for structures and 3×3 shifted for energies, which are extrapolated from a Gaussian smearing of 0.2 eV. Each energy had a search for lower electronic states. rev-vdW-DF2's also tested for a magnet, and the other methods have spin only where it found one. In a bond or a structure the slab's atoms are marked (s) and the layer's (l), and z is from the slab's highest atom under the layer alone. Atoms count as bonded within 1.22 times the sum of their covalent radii plus 0.1 Å, and hollows of different stacking aren't told apart. Wavenumbers are with the slab held still, so by the reduced mass the stretch of a bond to one of its atoms is too low, by up to about half where that atom is much the lighter. The layer is held still too, so the stretch of a heavy atom's bond to one of its light atoms can be several times too low. The layer's copies are spectators, and whatever the equation names is added to them. Every structure has that same count, which stay whole on the slab but are arranged anew, and its energy is taken against the layer alone, as its own search arranged it, which needn't be the lowest way. What is added can squeeze the spectators into the rest of a small cell, which can cost more than on a wide face at this coverage. Only a metal atom that is added, bare or in a complex, may bond to spectators, and not if one of its ligands is their like. Any other bond to one counts as another species, and so as another step. Whether such a layer would form, or last at a process's temperature, isn't tested here. Each reactant and product is at its lowest found, in a cell of its own with the whole layer. But Si2H6* was sought by landing the free molecule, so a lower form may lie behind a barrier. A path may pass through such a form, and the values still count from the given one.", "the_layer_alone_in_rev-vdW-DF2": {"copies_by_their_bonds": {"C to 1 Si (×3)": 3}}, "search": "The learned potential PET-MAD began 18 scans and 40 guesses with the bonds half made, tried tops in 64 further arrangements of the spectators, and refined the lowest. DFT tried 3 of its lowest paths, and a lower one may exist. Moves between sites, of the spectators too, are taken to be faster than the step.", "known_errors": ["Against 15 barriers of small molecules on Ru, Rh, Ir and NiAl, derived from measurements (three are those of functionals that match molecular beams, one of them RPBE), the mean absolute error was 0.41 eV (46% of the mean size) in rev-vdW-DF2, 0.50 (55%) in r²SCAN+rVV10, 0.35 (39%) in optB88-vdW and 0.16 (18%) in RPBE. On average rev-vdW-DF2 put the 7 from the gas 0.56 eV (77%) too low, the 5 splittings on the surface 0.29 eV (31%) too low and the 3 recombinations 0.28 eV (22%) too high. In rev-vdW-DF2, 29 differences between them of over 0.2 eV (0.87 on average) were 58% off, and 86% had the right sign. So rev-vdW-DF2 missed our pass mark (0.2 eV and 25%, with differences under 50% off and 85% right in sign). RPBE met it. Trends between faces are barely tested. No measured case had a halogen, a precursor or a large ligand, or was on Mo or a silicide.", "That check is of clean faces. Among spectators only two values were checked, water's binding among O on Ru and CO's barrier to burning among O on Rh (with 0.44 of a layer, against the measured 0.5), and the mean absolute error was 0.18 eV (20% of the mean size) in rev-vdW-DF2, 0.33 (37%) in r²SCAN+rVV10, 0.18 (21%) in optB88-vdW and 0.27 (30%) in RPBE. These are too few for a pass.", "A lower arrangement may exist. A fragment that is no step's reactant has seldom had such a start.", "Of 161 random states and tops on covered faces, a search twice as long from another seed found one lower by over 0.1 eV for 29 (18%), by 1.12 eV at most, and only a higher one for 25. It found one for 1 of the 2 that had none.", "In 14 random cases with no spin in the narrower cells, VASP's r²SCAN+rVV10 gave the saddles' heights over their two ends within 0.008 eV of this program's on average (1.0% of their mean size), and 0.04 eV at worst."], "outcome": "The top is a saddle that was converged on DFT's forces, with a negative curvature along its mode. DFT relaxations from its two sides gave the structures before and after it. Those could stop at 0.05 eV/Å, so either may be a shelf and no true minimum.", "top_above_the_reactants_eV": {"covered": {"rev-vdW-DF2": 0.08, "r²SCAN+rVV10": -0.07, "optB88-vdW": 0.25, "RPBE": 0.28, "range": "0.35 eV, 206% of their mean size (0.32 eV without RPBE)"}, "clean": {"rev-vdW-DF2": -0.01, "r²SCAN+rVV10": -0.08, "optB88-vdW": -0.05, "RPBE": -0.1}}, "top_above_the_free_molecule_eV": {"covered": {"rev-vdW-DF2": -0.39, "r²SCAN+rVV10": -0.51, "optB88-vdW": -0.35, "RPBE": 0.56, "range": "1.07 eV, 236% of their mean size (0.16 eV without RPBE)", "signs": "differ, but only by RPBE's"}, "clean": {"rev-vdW-DF2": -0.46, "r²SCAN+rVV10": -0.67, "optB88-vdW": -0.36, "RPBE": 0.28}}, "top_above_the_products_eV": {"covered": {"rev-vdW-DF2": 1.35, "r²SCAN+rVV10": 1.41, "optB88-vdW": 1.5, "RPBE": 1.5, "range": "0.15 eV, 10% of their mean size (0.15 eV without RPBE)"}, "clean": {"rev-vdW-DF2": 1.24, "r²SCAN+rVV10": 1.26, "optB88-vdW": 1.4, "RPBE": 1.31}}, "reaction_energy_eV": {"covered": {"rev-vdW-DF2": -1.27, "r²SCAN+rVV10": -1.48, "optB88-vdW": -1.26, "RPBE": -1.22, "range": "0.26 eV, 20% of their mean size (0.22 eV without RPBE)", "signs": "agree"}, "clean": {"rev-vdW-DF2": -1.25, "r²SCAN+rVV10": -1.34, "optB88-vdW": -1.45, "RPBE": -1.41}}, "rise_of_the_top_from_the_clean_face_eV": {"rev-vdW-DF2": 0.08, "r²SCAN+rVV10": 0.16, "optB88-vdW": 0.0, "RPBE": 0.28, "range": "0.28 eV, 215% of their mean size (0.16 eV without RPBE)", "signs": "too near zero to tell"}, "rates": {"about": "By transition-state theory, at kT/h over the highest in free energy of the top and the two sides, with no tunnelling, diffusion or count of equivalent paths. Where two fragments meet, a constant is per site, and is to be multiplied by both coverages. The adsorbate's atoms vibrate harmonically on a rigid slab, with imaginary modes and those under 50 cm⁻¹ raised to that, which understates the entropy of what is loosely bound. They leave out the layer's own vibrations and the entropy of its arrangements.", "°C": [200, 300, 400], "forward": {"rev-vdW-DF2_zero_point_change_to_the_top_eV": -0.08, "rev-vdW-DF2_prefactor_over_the_top_at_300_°C_per_s": "1.2e+11", "log10_rate_constant_per_s": {"rev-vdW-DF2": [11.1, 11.1, 11.1], "r²SCAN+rVV10": [12.7, 12.4, 12.2], "optB88-vdW": [9.3, 9.6, 9.8], "RPBE": [8.9, 9.3, 9.5], "range": [3.8, 3.1, 2.7], "range_without_RPBE": [3.4, 2.8, 2.4]}}, "backward": {"rev-vdW-DF2_zero_point_change_to_the_top_eV": -0.07, "rev-vdW-DF2_prefactor_over_the_top_at_300_°C_per_s": "2.1e+12", "log10_rate_constant_per_s": {"rev-vdW-DF2": [-1.4, 1.0, 2.7], "r²SCAN+rVV10": [-2.0, 0.6, 2.3], "optB88-vdW": [-3.0, -0.3, 1.6], "RPBE": [-2.9, -0.3, 1.6], "range": [1.6, 1.3, 1.1], "range_without_RPBE": [1.6, 1.3, 1.1]}}, "from_the_gas": {"about": "Of an ideal gas that is trapped at every collision, and then either leaves or takes this step, on 15 sites a nm². It assumes a free way to where the path begins, which may be a ready hole in the layer, so the real chance may be orders of magnitude lower.", "collisions_per_site_and_s_at_10_Pa": [10000.0, 9300.0, 8600.0], "log10_chance_per_collision_if_the_way_in_is_free": {"rev-vdW-DF2": [-0.2, -0.5, -0.8], "r²SCAN+rVV10": [0.0, -0.1, -0.2], "optB88-vdW": [-0.3, -0.7, -1.0], "RPBE": [-9.7, -8.6, -7.8], "range": [9.7, 8.5, 7.6], "range_without_RPBE": [0.3, 0.6, 0.8]}}}, "in_rev-vdW-DF2": {"apart": {"Si2H6*": "it lies clear of the slab", "H*": "H to 1 Si", "SiH3SiH2*": "Si to 1 Si"}, "along_the_path": {"before": {"eV_against_the_top_on_the_structures_mesh": -0.03, "parting_Si5–H6_Å": 1.67, "bonded": "Si to 1 Ni and 1 Si; H to 1 Si; H to 1 Ni"}, "top": {"eV_against_the_top_on_the_structures_mesh": 0.0, "parting_Si5–H6_Å": 1.91, "bonded": "Si to 1 Ni and 1 Si; H to 1 Si; H to 1 Ni"}, "after": {"eV_against_the_top_on_the_structures_mesh": -1.07, "parting_Si5–H6_Å": 2.84, "bonded": "Si to 1 Ni; H to 1 Si"}}, "at_the_top": {"bonds_to_the_slab_Å": {"Si5–Ni(s)": [2.28], "Si5–Si(s)": [2.49], "H6–Si(s)": [1.61], "H7–Ni(s)": [1.68]}, "own_bonds_Å": {"Si1–H2": 1.49, "Si1–H3": 1.5, "Si1–H4": 1.49, "Si1–Si5": 2.35, "Si5–H7": 1.62, "Si5–H8": 1.5}, "bader_charge_e": -0.43, "bader_charges_e": {"Si1": 2.01, "H2": -0.65, "H3": -0.65, "H4": -0.64, "Si5": 1.27, "H6": -0.64, "H7": -0.49, "H8": -0.64}, "work_function_eV": {"the_layer_alone": 3.83, "with_it": 3.85}, "wavenumbers_cm-1": "127i 68 80 129 155 208 263 410 435 476 506 555 666 747 828 887 904 921 1531 1576 2095 2112 2149 2159", "to_the_nearest_spectators_Å": ["H7–H(l) 2.05", "H4–H(l) 2.37", "Si1–H(l) 3.54"], "structure_Å": "Si1 0.00 0.00 3.23; H2 -0.16 1.45 2.93; H3 0.29 -0.13 4.70; H4 -1.29 -0.70 2.93; Si5 1.75 -0.99 2.02; H6 2.53 0.65 1.43; H7 1.30 -2.48 1.57; H8 2.98 -1.24 2.83; Ni(s) 1.47 -1.96 -0.02; Si(s) 2.76 0.01 -0.02; H(l) 1.39 -4.41 2.28; H(l) -3.21 -1.90 2.24; H(l) -2.74 1.64 4.76"}}, "notes": ["Si2H6* is bound differently on the clean face (Si to 2 Ni and 1 Si; H to 1 Ni (×2)), so the two faces' values are of unlike states.", "Some of the clean face's values are from a cell of another width.", "The clean face's top is no saddle.", "Where a top lies below the reactants or the products, the barrier is only the rise to the higher of those.", "In RPBE the reactant lies above the free molecule at this structure, so barriers and rates from that state mean little there."], "doubts": ["The barrier to getting through the layer from the gas has no estimate here, and may be what limits this step.", "Some of these results are doubtful; see the notes after them."], "notes_on_the_results": {"doubts": ["In rev-vdW-DF2 3 of 5 starts of Si2H6* on the clean face didn't stay as they were. The lowest of those became SiH3SiH2* + H*, 0.91 eV below the given state, which may be short-lived."]}, "run_times": ["a search for a fragment's layers with the learned potential PET-MAD (200 atoms): 2,948 s on 16 vCPUs (AMD EPYC).", "anneals by molecular dynamics, and relaxations with a learned potential, and not DFT (168 atoms): 89 s on one shared H100.", "relaxations with a learned potential, and not DFT (168 atoms): 2 s on one shared H100.", "rev-vdW-DF2 relaxation of a slab in our DFT code, 4 runs (168 atoms): 301 to 651 s each on 16 vCPUs (AMD EPYC).", "rev-vdW-DF2 single point on a slab in our DFT code, with a search for lower electronic states, 3 runs (168 to 176 atoms): 46 to 877 s each on 16 vCPUs (AMD EPYC).", "a search for a fragment's poses with the learned potential PET-MAD (128 atoms): 842 s on 16 vCPUs (Intel Xeon).", "a search for a step's saddles with the learned potential PET-MAD, 2 runs (128 to 176 atoms): 929 to 3,602 s each on 16 vCPUs (AMD EPYC, Intel Xeon).", "a search for a fragment's poses among spectators with the learned potential PET-MAD (176 atoms): 1,787 s on 16 vCPUs (AMD EPYC).", "rev-vdW-DF2 search for a saddle and its ends in our DFT code, with the learned potential PET-MAD choosing the steps (176 atoms): 2,379 s on 16 vCPUs (Intel Xeon).", "r²SCAN+rVV10 single point on a slab in our DFT code, with a search for lower electronic states, 2 runs (168 to 176 atoms): 330 to 475 s each on 16 vCPUs (AMD EPYC).", "optB88-vdW single point on a slab in our DFT code, with a search for lower electronic states, 2 runs (168 to 176 atoms): 119 to 131 s each on 16 vCPUs (AMD EPYC).", "RPBE single point on a slab in our DFT code, with a search for lower electronic states, 2 runs (168 to 176 atoms): 120 to 251 s each on 16 vCPUs (AMD EPYC, Intel Xeon).", "rev-vdW-DF2 force constants of an adsorbate by finite differences in our DFT code, 2 runs (176 atoms): 579 to 900 s each on 16 vCPUs (AMD EPYC, Intel Xeon)."]}